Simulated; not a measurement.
{"formula": "C24H16Cl2Cu2N2O2", "space_group": "P-1", "property": "spin–orbit splittings at the band edges", "method": {"name": "r²SCAN with spin–orbit coupling", "program": "dft", "known_error": "In our tests on 11 semiconductors with no atom heavier than tellurium, r²SCAN's split-off energies were typically 5% under the measured ones (in Carrier and Wei, arXiv:cond-mat/0403409), while its gaps are usually too narrow, and its spin splittings have had only one test against measurement (Sakano et al., arXiv:1205.3005)."}, "notes": ["The bands, and so the gap, were made self-consistent with spin–orbit coupling, with no atom moved.", "The crystal has an inversion, which with time reversal keeps every level twofold, so no band's spins are split.", "Coordinates of k are in the reciprocal axes of the conventional cell.", "The remaining notes are on the crystal's structure and ground state.", "r²SCAN binds monovalent Cu in halides too weakly against divalent Cu and the metal, by 0.3 to 0.5 eV for each Cu atom in our tests against measurement. So it makes the real CuCl, CuBr and CuI unstable, and halides with less Cu too stable.", "r²SCAN+rVV10 puts Cu's and Ag's filled d levels too high, so such a compound's gap is typically 0.6 to 1.1 eV too narrow, and can close."], "values": {"r²SCAN_gap_without_the_coupling_eV": 0.94, "r²SCAN_gap_with_the_coupling_eV": 0.92, "valence_top_at": "near k = (0.08, 0.42, 0.5)", "conduction_bottom_at": "zone-boundary point k = (0.5, 0, 0.5)", "valence_spin_splitting_meV": 0, "valence_spin_splitting_coefficient_α_eV_Å": 0, "conduction_spin_splitting_meV": 0, "conduction_spin_splitting_coefficient_α_eV_Å": 0}, "structure": {"cell": {"a": 3.651, "b": 11.384, "c": 11.663, "alpha": 88.76, "beta": 80.56, "gamma": 86.59}, "sites": [["N", "2i", 0.044, 0.2911, 0.1251], ["H", "2i", 0.1104, 0.4172, 0.6368], ["H", "2i", 0.1476, 0.9464, 0.1917], ["H", "2i", 0.1794, 0.238, 0.7538], ["H", "2i", 0.1954, 0.9359, 0.5452], ["H", "2i", 0.2623, 0.573, 0.7688], ["H", "2i", 0.39, 0.4231, 0.4286], ["H", "2i", 0.4747, 0.7916, 0.0653], ["H", "2i", 0.4798, 0.9413, 0.3386], ["Cu", "2i", 0.1553, 0.3894, 0.9884], ["C", "2i", 0.1161, 0.1787, 0.147], ["C", "2i", 0.1613, 0.6639, 0.7739], ["C", "2i", 0.2073, 0.7512, 0.6922], ["C", "2i", 0.2662, 0.3406, 0.5965], ["C", "2i", 0.3055, 0.9701, 0.1084], ["C", "2i", 0.3026, 0.2385, 0.6627], ["C", "2i", 0.3131, 0.0887, 0.0727], ["C", "2i", 0.3482, 0.8587, 0.5055], ["C", "2i", 0.381, 0.7562, 0.5721], ["C", "2i", 0.4218, 0.3436, 0.48], ["C", "2i", 0.4894, 0.8829, 0.037], ["C", "2i", 0.5066, 0.861, 0.389], ["O", "2i", 0.0308, 0.8517, 0.7427], ["Cl", "2i", 0.2892, 0.5774, 0.1262]], "relaxed_in": "r²SCAN+rVV10", "starting_structure": "a measured one from the Crystallography Open Database"}, "ground_state": {"method": "r²SCAN+rVV10", "program": "dft", "energy_above_hull_meV_per_atom": 236, "magnetic_order": "none"}, "notes_on_the_results": {"notes": ["Without the coupling, neither edge is a threefold level that lies clear of the other bands, so no split-off energy is given."]}, "run_times": {"this_property": ["r²SCAN single point, 2 runs (48 atoms): 8 s (20 k-points) and 17 s (90 k-points) on 16 vCPUs (AMD EPYC).", "r²SCAN single point with band energies, 2 runs (48 atoms, 56 k-points): 24 s (bands at 45 k-points) and 33 s (bands at 180 k-points) on 16 vCPUs (AMD EPYC).", "r²SCAN+SOC single point with band energies (48 atoms, 40 k-points, with a search for the band edges over many further k-points): 41 s on 16 vCPUs (AMD EPYC).", "Together these used 33 vCPU-minutes."]}}